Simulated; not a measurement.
{"subject": "A step of wet etching: the Si–O bond of Si(OH)₃–OSi(OH)F₂, attacked in water by water, helped by H₃PO₄, with 3 further water molecules", "context": "The cluster is a free molecule that stands for one site of SiO₂, with no lattice to hold it. The etchant is met in hot phosphoric acid. Clusters and etchants are crossed systematically, so this needn't be a workable etch, and one step's rate isn't a film's etch rate.", "cluster_smiles": "O[Si](F)(F)[O:2][Si:1](O)(O)O", "etchant_smiles": "[OH2:3].OP(O)(O)=O", "numbered_atoms": "1 is the centre, 2 leaves it, and 3 or an atom like it attacks. Protons on N, O, S and halogens are free to move, so the names are of the starting forms.", "total_charge": 0, "method": {"search": "A learned potential (OrbMol-v2), with a correction for the solvent that we fitted to DFT, searched at random for the complexes, intermediates and saddles, with protons passing directly or by way of the other molecules. It kept only paths on which the named etchant breaks the named bond, though a water may bind the centre too, and which leave the cluster's other bonds whole. So an attack by another of the molecules, on another bond or on a capping group may be faster. Most of that search ran on a quicker network that we taught to copy the potential, which then refined the lowest. All structures are closed shells, so no path by way of radicals, or of the solid's own electrons and holes, was searched.", "structures_and_vibrations": "B3LYP-D4 in PySCF, in a C-PCM continuum of water with SMD's radii (but at least 2 Å for metals), then converged the lowest candidates, followed each saddle downhill to both its ends by relaxations in short steps, and gave the vibrations, by differences of its forces. Its basis is def2-SVP on H to F, and def2-TZVP on heavier atoms without the main groups' f functions, with diffuse functions on N, chalcogens and halogens. Every structure, vibration and energy here is from DFT or beyond. ", "energies": "Final energies are single points by PySCF, in the def2-TZVPD basis with density fitting, in SMD's continuum of water at 25 °C, with SMD18's radii for Br and I and at least 2 Å for each metal. Elements past Kr have def2's scalar-relativistic core potentials, and there is no other relativity, no spin–orbit coupling and no counterpoise correction. The second continuum is C-PCM, with 1.2 times the van der Waals radii (1.32 Å for H, and at least 2.4 Å for metals) and no surface tensions. The values in a vacuum are on the same structures. There most ions with two or more negative charges don't bind their last electrons, which only the basis holds in. CCSD(T) is a composite estimate of its basis limit in a vacuum, with ωB97M-V's solvation energy added: Hartree–Fock in quadruple zeta, MP2's correlation extrapolated from triple and quadruple zeta (both by PySCF), and Psi4's DLPNO-CCSD(T) less its local MP2 in triple zeta, with its normal cut-offs, but for a tight one on pairs and looser ones on triples. The bases are jun-cc-pV(n+d)Z for H, B to F and Al to Cl, cc-pwCVnZ for the d block, and aug-cc-pwCVnZ less its highest diffuse shell for the heavier p block, with core potentials from Cu on. The d block's outer cores and the heavier p block's d shells are correlated, and other cores are frozen. On 14 small reactions of ours, the local approximation was 0.014 eV (0.6% of their mean size) from canonical CCSD(T) on average, and at most 0.04 eV (3%), and bound every complex a little too weakly.", "charges_and_bond_orders": "Charges, Wiberg's bond orders (both in intrinsic atomic orbitals) and frontier levels are ωB97M-V's in SMD. Atoms are numbered by their lines in that point's own structure, and angles are in degrees.", "free_energies": "A free energy adds to each method's energy the zero-point and thermal terms of a rigid rotor and harmonic oscillator, with Grimme's free-rotor entropy for soft modes, at 1 mol/L. Each state is the lowest arrangement that was found for it, with no symmetry number or entropy of conformers, so values are for one bond. Changes of conformer and of hydrogen bonds, the moves of protons away from an intermediate's centre or within the reactants' and products' complexes, and a metal's uptake of water are all taken to be fast.", "barriers_and_rates": "The barrier is the largest rise in free energy along the path, from the separate reactants, their complex, or any intermediate that is reached before that rise's top. B3LYP-D4, with estimated thermal terms, judges which minima off the path are so reached. But where such a minimum seemed deep enough to raise the barrier, and its way in lay within about 30 kJ/mol of that top, ωB97M-V at 25 °C settles it for all methods. Every method's barrier is along the path that is lowest by ωB97M-V, which needn't be its own lowest. Rates are Eyring's, with no tunnelling or recrossing. The continuum is that of pure water at 25 °C at every temperature, which is a rough stand-in for a hot or concentrated bath, and its own entropy is counted in the energy. Bringing molecules together costs a gas's entropy here, so a barrier from the separate reactants probably grows too fast with temperature, by roughly 15 kJ/mol in 100 K, and these rates give no reliable activation energy."}, "known_errors": "These calculations missed their check against measurements, in every method. On 31 measured rates of molecules in water, ωB97M-V's barriers are 13 kJ/mol (17%) off on average, which is over a hundredfold in rate. It orders 49 of 53 clearly different pairs of molecules' rates rightly, but its differences are about as far off as the measured ones are large. Against 19 etch rates of Si, Ge and their compounds, each taken as one site's barrier, it's 27 kJ/mol (30%) off, and orders only 16 of 21 clear pairs rightly, so it doesn't predict selectivities. Its 22 activation energies are 30 kJ/mol (51%) too low on average. No molecule tested an oxidation, fluoride's attack on Si, or any bond of Si or Ge but Si–O, and nothing tested HfO₂, ZrO₂, a low-k film or any III–V compound but AlN. For Si–O bonds, ωB97M-V's barriers are 13 kJ/mol (19%) too high on average for four methylsiloxanes with H₃O⁺ and OH⁻, but 30 (30%) too low against six etch rates of silica. Water's own path also runs in such a bath, so a barrier above water's doesn't mean that this etchant slows the step. In our own tests, three new searches in place of the one, with an earlier and less thorough way of following them up, moved 102 barriers by 4 kJ/mol (6%) on average, 13 of them by over 10, and by at most 26. Converging and vibrating the structures again in a triple-zeta basis on every atom moved 21 smaller cases' barriers by 1.2 kJ/mol (1.4%) on average, and by at most 4. The forces leave out the grid's response. Adding it, on a finer grid, moved 34 structures' free energies by 0.3 kJ/mol on average (0.4% of a typical barrier), and by at most 3.", "separate_reactants": {"about": "The zero of every level is the cluster alone at 1 mol/L, and the etchant together with its waters at 1 mol/L, each in the continuum.", "cluster": {"centre": "Si2", "centre's_charge": 1.98, "centre's_neighbours": [{"atoms": "Si2–O5", "group": "O(Si), which leaves", "length_ang": 1.635, "bond_order": 0.66, "charge": -1.03, "hydrogen_bonds_accepted": 0}, {"atoms": "Si2–O1", "group": "OH", "length_ang": 1.626, "bond_order": 0.77, "charge": -0.91, "hydrogen_bonds_accepted": 0, "angle_from_the_leaving_atom": 111}, {"atoms": "Si2–O3", "group": "OH", "length_ang": 1.626, "bond_order": 0.77, "charge": -0.91, "hydrogen_bonds_accepted": 0, "angle_from_the_leaving_atom": 111}, {"atoms": "Si2–O4", "group": "OH", "length_ang": 1.631, "bond_order": 0.76, "charge": -0.91, "hydrogen_bonds_accepted": 0, "angle_from_the_leaving_atom": 104}], "highest_filled_eV": -11.676, "lowest_empty_eV": 0.455}, "etchant_with_its_waters": {"molecules": "H₃PO₄ + 4 H₂O", "highest_filled_eV": -11.133}}, "mechanism": "associative: the centre takes a new group, and the bond breaks afterwards", "lowest_path_found": [{"point": "the reactants' complex", "molecules": "Si₂H₄O₅F₂ + H₃PO₄ + 4 H₂O", "free_energy_at_25_C_kJ_per_mol": {"ωB97M-V": -1.6, "PBE0-D3(BJ)": -13.2, "r²SCAN-D4": -13.3, "LC-ωPBE-D3(BJ)": -3.8, "ωB97M-V in C-PCM": -4.3}, "energy_without_thermal_terms_by_ωB97M-V_kJ_per_mol": -71.7, "centre": "Si6", "centre's_charge": 1.97, "centre's_neighbours": [{"atoms": "Si6–O5", "group": "O(Si), which leaves", "length_ang": 1.634, "bond_order": 0.67, "charge": -1.02, "hydrogen_bonds_accepted": 0}, {"atoms": "Si6–O7", "group": "OH", "length_ang": 1.631, "bond_order": 0.76, "charge": -0.91, "hydrogen_bonds_accepted": 0, "angle_from_the_leaving_atom": 109}, {"atoms": "Si6–O8", "group": "OH", "length_ang": 1.613, "bond_order": 0.81, "charge": -0.94, "hydrogen_bonds_accepted": 0, "angle_from_the_leaving_atom": 113}, {"atoms": "Si6–O9", "group": "OH", "length_ang": 1.641, "bond_order": 0.72, "charge": -0.89, "hydrogen_bonds_accepted": 1, "angle_from_the_leaving_atom": 104}]}, {"point": "saddle 1", "what": "Between the two ends of its descents, Si6–O18 forms.", "unstable_mode_per_cm": "99i", "that_mode_mostly_changes": ["Si6–O18"], "free_energy_at_25_C_kJ_per_mol": {"ωB97M-V": 38.2, "PBE0-D3(BJ)": 38.1, "r²SCAN-D4": 33.1, "LC-ωPBE-D3(BJ)": 40.8, "ωB97M-V in C-PCM": 38.0}, "energy_without_thermal_terms_by_ωB97M-V_kJ_per_mol": -35.7, "note": "By ωB97M-V, with the thermal terms, it lies under a neighbouring minimum, and so is no barrier from that side.", "centre": "Si6", "centre's_charge": 1.91, "centre's_neighbours": [{"atoms": "Si6–O5", "group": "O(Si), which leaves", "length_ang": 1.689, "bond_order": 0.6, "charge": -1.03, "hydrogen_bonds_accepted": 0}, {"atoms": "Si6–O7", "group": "OH", "length_ang": 1.645, "bond_order": 0.74, "charge": -0.9, "hydrogen_bonds_accepted": 0, "angle_from_the_leaving_atom": 97}, {"atoms": "Si6–O8", "group": "OH", "length_ang": 1.656, "bond_order": 0.7, "charge": -0.86, "hydrogen_bonds_accepted": 1, "angle_from_the_leaving_atom": 95}, {"atoms": "Si6–O9", "group": "OH", "length_ang": 1.647, "bond_order": 0.74, "charge": -0.91, "hydrogen_bonds_accepted": 0, "angle_from_the_leaving_atom": 100}, {"atoms": "Si6–O18", "group": "OH₂", "length_ang": 2.215, "bond_order": 0.24, "charge": -0.73, "hydrogen_bonds_accepted": 0, "angle_from_the_leaving_atom": 179}]}, {"point": "intermediate 1", "what": "an adduct", "molecules": "Si₂H₆O₆F₂ + H₃PO₄ + 3 H₂O", "free_energy_at_25_C_kJ_per_mol": {"ωB97M-V": 38.3, "PBE0-D3(BJ)": 37.7, "r²SCAN-D4": 32.4, "LC-ωPBE-D3(BJ)": 39.7, "ωB97M-V in C-PCM": 39.6}, "energy_without_thermal_terms_by_ωB97M-V_kJ_per_mol": -37.1, "centre": "Si6", "centre's_charge": 1.9, "centre's_neighbours": [{"atoms": "Si6–O5", "group": "O(Si), which leaves", "length_ang": 1.705, "bond_order": 0.58, "charge": -1.03, "hydrogen_bonds_accepted": 0}, {"atoms": "Si6–O7", "group": "OH", "length_ang": 1.652, "bond_order": 0.73, "charge": -0.9, "hydrogen_bonds_accepted": 0, "angle_from_the_leaving_atom": 95}, {"atoms": "Si6–O8", "group": "OH", "length_ang": 1.665, "bond_order": 0.68, "charge": -0.86, "hydrogen_bonds_accepted": 1, "angle_from_the_leaving_atom": 93}, {"atoms": "Si6–O9", "group": "OH", "length_ang": 1.653, "bond_order": 0.73, "charge": -0.92, "hydrogen_bonds_accepted": 0, "angle_from_the_leaving_atom": 98}, {"atoms": "Si6–O18", "group": "OH₂", "length_ang": 2.069, "bond_order": 0.3, "charge": -0.71, "hydrogen_bonds_accepted": 0, "angle_from_the_leaving_atom": 179}]}, {"point": "saddle 2", "what": "Between the two ends of its descents, H26 moves from O8 to O13.", "unstable_mode_per_cm": "605i", "that_mode_mostly_changes": ["O8–H26", "O13–H26"], "free_energy_at_25_C_kJ_per_mol": {"ωB97M-V": 72.1, "PBE0-D3(BJ)": 59.1, "r²SCAN-D4": 53.8, "LC-ωPBE-D3(BJ)": 67.4, "ωB97M-V in C-PCM": 74.8}, "energy_without_thermal_terms_by_ωB97M-V_kJ_per_mol": -2.7, "centre": "Si6", "centre's_charge": 1.89, "centre's_neighbours": [{"atoms": "Si6–O5", "group": "O(Si), which leaves", "length_ang": 1.771, "bond_order": 0.52, "charge": -1.03, "hydrogen_bonds_accepted": 0}, {"atoms": "Si6–O7", "group": "OH", "length_ang": 1.699, "bond_order": 0.64, "charge": -0.86, "hydrogen_bonds_accepted": 1, "angle_from_the_leaving_atom": 89}, {"atoms": "Si6–O8", "group": "OH", "length_ang": 1.729, "bond_order": 0.57, "charge": -0.79, "hydrogen_bonds_accepted": 1, "angle_from_the_leaving_atom": 89}, {"atoms": "Si6–O9", "group": "OH", "length_ang": 1.672, "bond_order": 0.73, "charge": -0.91, "hydrogen_bonds_accepted": 0, "angle_from_the_leaving_atom": 92}, {"atoms": "Si6–O18", "group": "OH", "length_ang": 1.746, "bond_order": 0.57, "charge": -0.89, "hydrogen_bonds_accepted": 1, "angle_from_the_leaving_atom": 177}], "other_changing_bonds": [{"atoms": "O8–H26", "length_ang": 1.226, "bond_order": 0.39}, {"atoms": "O13–H26", "length_ang": 1.182, "bond_order": 0.44}]}, {"point": "intermediate 2", "what": "an adduct", "molecules": "Si₂H₅O₆F₂⁻ + H₄PO₄⁺ + 3 H₂O", "free_energy_at_25_C_kJ_per_mol": {"ωB97M-V": 66.5, "PBE0-D3(BJ)": 59.4, "r²SCAN-D4": 51.2, "LC-ωPBE-D3(BJ)": 62.6, "ωB97M-V in C-PCM": 68.3}, "energy_without_thermal_terms_by_ωB97M-V_kJ_per_mol": -6.1, "centre": "Si6", "centre's_charge": 1.87, "centre's_neighbours": [{"atoms": "Si6–O5", "group": "O(Si), which leaves", "length_ang": 1.849, "bond_order": 0.44, "charge": -1.0, "hydrogen_bonds_accepted": 1}, {"atoms": "Si6–O7", "group": "OH", "length_ang": 1.689, "bond_order": 0.66, "charge": -0.88, "hydrogen_bonds_accepted": 1, "angle_from_the_leaving_atom": 89}, {"atoms": "Si6–O8", "group": "OH", "length_ang": 1.672, "bond_order": 0.71, "charge": -0.9, "hydrogen_bonds_accepted": 0, "angle_from_the_leaving_atom": 87}, {"atoms": "Si6–O9", "group": "OH", "length_ang": 1.726, "bond_order": 0.62, "charge": -0.95, "hydrogen_bonds_accepted": 0, "angle_from_the_leaving_atom": 174}, {"atoms": "Si6–O18", "group": "OH", "length_ang": 1.709, "bond_order": 0.62, "charge": -0.84, "hydrogen_bonds_accepted": 1, "angle_from_the_leaving_atom": 85}]}, {"point": "saddle 3", "what": "Between the two ends of its descents, Si6–O5 breaks and H27 moves from O14 to O5.", "unstable_mode_per_cm": "625i", "that_mode_mostly_changes": ["O5–H27", "O14–H27"], "free_energy_at_25_C_kJ_per_mol": {"ωB97M-V": 66.0, "PBE0-D3(BJ)": 59.4, "r²SCAN-D4": 50.4, "LC-ωPBE-D3(BJ)": 63.5, "ωB97M-V in C-PCM": 66.2}, "energy_without_thermal_terms_by_ωB97M-V_kJ_per_mol": 0.9, "note": "By ωB97M-V, with the thermal terms, it lies under a neighbouring minimum, and so is no barrier from that side.", "centre": "Si6", "centre's_charge": 1.89, "centre's_neighbours": [{"atoms": "Si6–O5", "group": "O(Si), which leaves", "length_ang": 1.984, "bond_order": 0.34, "charge": -0.93, "hydrogen_bonds_accepted": 1}, {"atoms": "Si6–O7", "group": "OH", "length_ang": 1.674, "bond_order": 0.68, "charge": -0.88, "hydrogen_bonds_accepted": 1, "angle_from_the_leaving_atom": 86}, {"atoms": "Si6–O8", "group": "OH", "length_ang": 1.662, "bond_order": 0.72, "charge": -0.9, "hydrogen_bonds_accepted": 0, "angle_from_the_leaving_atom": 84}, {"atoms": "Si6–O9", "group": "OH", "length_ang": 1.702, "bond_order": 0.65, "charge": -0.94, "hydrogen_bonds_accepted": 0, "angle_from_the_leaving_atom": 175}, {"atoms": "Si6–O18", "group": "OH", "length_ang": 1.689, "bond_order": 0.65, "charge": -0.85, "hydrogen_bonds_accepted": 1, "angle_from_the_leaving_atom": 83}], "other_changing_bonds": [{"atoms": "O5–H27", "length_ang": 1.21, "bond_order": 0.4}, {"atoms": "O14–H27", "length_ang": 1.199, "bond_order": 0.42}]}, {"point": "the products' complex", "molecules": "SiH₂O₂F₂ + SiH₄O₄ + H₃PO₄ + 3 H₂O", "free_energy_at_25_C_kJ_per_mol": {"ωB97M-V": 15.9, "PBE0-D3(BJ)": 5.4, "r²SCAN-D4": 3.7, "LC-ωPBE-D3(BJ)": 13.0, "ωB97M-V in C-PCM": 16.9}, "energy_without_thermal_terms_by_ωB97M-V_kJ_per_mol": -51.5, "centre": "Si6", "centre's_charge": 1.95, "centre's_neighbours": [{"atoms": "Si6–O5", "group": "OH(Si), which leaves", "length_ang": 3.633, "bond_order": 0, "charge": -0.92, "hydrogen_bonds_accepted": 1}, {"atoms": "Si6–O7", "group": "OH", "length_ang": 1.624, "bond_order": 0.76, "charge": -0.91, "hydrogen_bonds_accepted": 1}, {"atoms": "Si6–O8", "group": "OH", "length_ang": 1.629, "bond_order": 0.78, "charge": -0.92, "hydrogen_bonds_accepted": 0}, {"atoms": "Si6–O9", "group": "OH", "length_ang": 1.631, "bond_order": 0.76, "charge": -0.91, "hydrogen_bonds_accepted": 0}, {"atoms": "Si6–O18", "group": "OH", "length_ang": 1.659, "bond_order": 0.68, "charge": -0.87, "hydrogen_bonds_accepted": 1}]}], "barrier": {"at_25_C_kJ_per_mol": {"ωB97M-V": 73.7, "PBE0-D3(BJ)": 72.6, "r²SCAN-D4": 67.1, "LC-ωPBE-D3(BJ)": 71.2, "ωB97M-V in C-PCM": 79.1}, "range_over_the_methods_kJ_per_mol": 12.0, "that_range_as_percent_of_ωB97M-V's_barrier": 16, "by_ωB97M-V_it_runs": "from the reactants' complex to saddle 2", "its_parts_by_ωB97M-V_kJ_per_mol": {"energy_in_a_vacuum": 63.9, "the_continuum": 5.1, "zero_point_energy": -2.6, "thermal_enthalpy": -6.6, "minus_T_times_entropy": 14.0}, "the_same_rise_by_the_structures'_B3LYP-D4_kJ_per_mol": 82.9}, "rates": [{"celsius": 25, "barrier_by_ωB97M-V_kJ_per_mol": 73.7, "log10_of_the_rate_per_second_with_1_mol_per_L_of_etchant": {"ωB97M-V": -0.1, "PBE0-D3(BJ)": 0.1, "r²SCAN-D4": 1.0, "LC-ωPBE-D3(BJ)": 0.3, "ωB97M-V in C-PCM": -1.1}, "log10_of_the_dilute_rate_constant_from_the_separate_reactants_by_ωB97M-V_L_per_mol_s": 0.2}, {"celsius": 80, "barrier_by_ωB97M-V_kJ_per_mol": 85.9, "log10_of_the_rate_per_second_with_1_mol_per_L_of_etchant": {"ωB97M-V": 0.2, "PBE0-D3(BJ)": 1.9, "r²SCAN-D4": 2.6, "LC-ωPBE-D3(BJ)": 0.9, "ωB97M-V in C-PCM": -0.2}}, {"celsius": 160, "barrier_by_ωB97M-V_kJ_per_mol": 106.1, "log10_of_the_rate_per_second_with_1_mol_per_L_of_etchant": {"ωB97M-V": 0.2, "PBE0-D3(BJ)": 1.7, "r²SCAN-D4": 2.4, "LC-ωPBE-D3(BJ)": 0.7, "ωB97M-V in C-PCM": -0.2}}], "net_reaction": {"about": "That bond's reaction with the neutral reagent, between separate molecules in the continuum with no explicit water, each at 1 mol/L but for water, which is pure. Against eight measured equilibria, ωB97M-V's net reactions are 28 kJ/mol (109%) too favourable for the four in which HF replaces a borate's OH, and 6 (47%) off on average for the rest.", "smiles": "O + O[Si](O)(O)O[Si](O)(F)F >> O[Si](O)(F)F + O[Si](O)(O)O", "free_energy_at_25_C_kJ_per_mol": {"ωB97M-V": -2.6, "PBE0-D3(BJ)": -2.1, "r²SCAN-D4": -2.9, "LC-ωPBE-D3(BJ)": -0.9, "CCSD(T)": -0.2, "ωB97M-V in C-PCM": -1.6}, "energy_without_thermal_terms_by_ωB97M-V_kJ_per_mol": 17.3}, "other_saddles_or_held_points": {"about": "These are the structures' own B3LYP-D4 energies, with no thermal terms, above the reactants' complex. None is on the paths above.", "list": [{"between": ["the products' complex", "intermediate 1"], "is_a_saddle": true, "energy_kJ_per_mol": 103.1, "changing_bonds_ang": ["O–Si 2.09", "O–H 1.24", "O–H 1.04", "O–H 1.16", "O–H 1.49"]}]}, "starts_in_the_search": 9411, "series": ["Si(OH)₃ bound to another Si through O, in which what changes is the group that leaves", "Si(OH)₃–OSi(OH)F₂ with each etchant"], "structures_ang": {"the separate cluster": ["O -1.873 1.685 -0.777", "Si -0.954 0.345 -0.823", "O -0.607 0.201 -2.406", "O -1.655 -0.974 -0.166", "O 0.406 0.544 0.062", "Si 1.476 0.082 1.145", "O 1.828 -1.475 0.961", "F 0.938 0.383 2.619", "F 2.775 0.997 1.005", "H -2.226 1.993 0.071", "H -0.064 -0.541 -2.711", "H -2.493 -1.302 -0.526", "H 2.450 -1.937 1.546"], "the reactants' complex": ["O 2.969 -0.549 0.418", "Si 3.044 0.868 -0.330", "F 3.135 2.053 0.741", "F 4.432 0.948 -1.113", "O 1.851 1.171 -1.340", "Si 0.370 1.304 -2.016", "O 0.356 2.570 -3.044", "O -0.018 0.030 -2.926", "O -0.636 1.504 -0.735", "O -3.281 1.236 -1.007", "O -1.626 -1.503 1.940", "P -0.172 -0.949 1.820", "O -0.216 0.617 1.676", "O 0.618 -1.577 0.709", "O 0.406 -1.208 3.244", "O -0.737 -2.144 -1.624", "O 2.961 -0.802 3.286", "O -3.047 -1.380 -0.217", "H 2.069 -1.011 0.484", "H 0.635 3.440 -2.723", "H 3.205 0.028 3.724", "H -1.622 1.461 -0.877", "H -3.801 1.834 -0.445", "H -3.624 1.367 -1.906", "H -2.205 -1.451 1.100", "H -0.375 0.966 0.742", "H -0.180 -2.049 -0.817", "H -1.640 -1.972 -1.281", "H -0.300 -0.820 -2.466", "H 3.157 -0.659 2.336", "H 1.413 -1.040 3.320", "H -3.236 -0.449 -0.493", "H -3.903 -1.835 -0.180"], "saddle 1": ["O 2.144 2.406 0.546", "Si 2.536 2.139 -0.985", "F 4.060 1.646 -1.093", "F 2.565 3.572 -1.703", "O 1.642 1.118 -1.817", "Si 0.068 0.521 -1.947", "O -0.669 1.750 -1.139", "O 0.377 -0.908 -1.170", "O -0.071 0.432 -3.585", "O -3.019 -0.477 0.388", "O 0.422 -1.910 2.314", "P 1.501 -0.827 1.998", "O 2.182 -1.168 0.629", "O 2.620 -1.018 3.089", "O 0.994 0.575 2.063", "O -1.224 -2.442 0.404", "O -1.704 1.169 2.056", "O -2.012 -0.224 -2.103", "H 1.711 1.710 1.118", "H -1.634 1.771 -1.103", "H -0.331 -1.496 -0.819", "H 0.727 0.696 -4.067", "H -2.581 0.170 1.010", "H -3.961 -0.493 0.614", "H -0.244 -2.145 1.573", "H 1.539 -1.080 -0.161", "H 3.012 -1.908 3.153", "H -1.535 -3.354 0.298", "H -2.027 -1.860 0.466", "H -1.753 2.093 1.767", "H -0.742 0.953 2.051", "H -2.120 -1.043 -2.610", "H -2.471 -0.366 -1.232"], "intermediate 1": ["O 2.160 2.397 0.518", "Si 2.526 2.098 -1.015", "F 4.045 1.584 -1.124", "F 2.577 3.523 -1.751", "O 1.615 1.081 -1.825", "Si 0.014 0.504 -1.935", "O -0.642 1.758 -1.081", "O 0.373 -0.931 -1.172", "O -0.094 0.459 -3.584", "O -2.997 -0.487 0.341", "O 0.426 -1.897 2.323", "P 1.491 -0.804 1.992", "O 2.170 -1.149 0.624", "O 2.615 -0.972 3.082", "O 0.967 0.593 2.046", "O -1.220 -2.478 0.422", "O -1.740 1.132 2.067", "O -1.937 -0.170 -2.071", "H 1.705 1.721 1.095", "H -1.602 1.810 -0.991", "H -0.322 -1.532 -0.822", "H 0.721 0.725 -4.035", "H -2.581 0.153 0.986", "H -3.952 -0.477 0.505", "H -0.238 -2.149 1.587", "H 1.523 -1.073 -0.168", "H 3.024 -1.853 3.148", "H -1.531 -3.393 0.340", "H -2.022 -1.896 0.463", "H -1.812 2.065 1.815", "H -0.772 0.940 2.051", "H -2.077 -0.955 -2.625", "H -2.414 -0.328 -1.205"], "saddle 2": ["O 3.355 1.543 0.192", "Si 2.976 1.461 -1.377", "F 3.834 0.285 -2.066", "F 3.585 2.787 -2.042", "O 1.448 1.309 -1.724", "Si -0.061 0.400 -1.904", "O -0.903 1.730 -1.261", "O 0.522 -0.730 -0.733", "O 0.246 0.122 -3.524", "O -3.085 -0.954 0.047", "O 0.092 -1.522 2.826", "P 0.652 -0.066 2.616", "O 1.533 -0.064 1.348", "O 1.596 0.179 3.862", "O -0.410 0.985 2.655", "O -0.986 -2.519 0.665", "O -2.231 1.307 0.918", "O -1.589 -0.434 -2.040", "H 2.765 1.033 0.800", "H -0.312 2.475 -1.073", "H -0.085 -1.460 -0.457", "H 1.095 0.466 -3.834", "H -2.670 0.410 0.708", "H -4.024 -1.110 -0.140", "H -0.340 -1.948 2.014", "H 1.049 -0.383 0.318", "H 2.347 -0.434 3.948", "H -1.049 -3.481 0.562", "H -1.894 -2.152 0.532", "H -1.505 1.154 1.637", "H -1.735 1.542 0.057", "H -1.593 -1.143 -2.697", "H -2.624 -0.787 -0.834"], "intermediate 2": ["O 2.215 2.093 0.468", "Si 1.888 1.537 -1.010", "F 2.040 2.797 -1.984", "F 3.052 0.522 -1.450", "O 0.442 0.862 -1.126", "Si -0.230 -0.342 -2.358", "O -1.734 0.412 -2.216", "O 0.882 0.272 -3.446", "O -0.858 -1.581 -3.383", "O -3.506 -1.033 -0.789", "O -1.062 -0.155 3.239", "P -1.135 -0.374 1.726", "O -2.487 -1.055 1.471", "O -1.049 0.982 0.966", "O 0.067 -1.257 1.276", "O 2.460 0.058 2.199", "O 0.926 0.954 4.232", "O 0.211 -1.535 -1.216", "H 2.344 1.404 1.174", "H 1.819 -0.606 1.873", "H 0.919 -0.214 -4.283", "H -1.385 -1.263 -4.128", "H -3.541 -1.929 -1.162", "H 0.164 -1.397 0.240", "H -0.221 0.347 3.663", "H -1.724 1.271 -1.768", "H -0.440 0.996 0.143", "H 3.318 -0.391 2.255", "H -2.896 -0.517 -1.384", "H 0.854 1.921 4.191", "H 1.633 0.707 3.583", "H -0.057 -2.428 -1.483", "H -2.909 -1.056 0.486"], "saddle 3": ["O 2.198 2.184 0.033", "Si 1.459 1.758 -1.331", "F 1.264 3.097 -2.177", "F 2.437 0.832 -2.196", "O 0.048 1.017 -1.068", "Si -0.927 -0.195 -2.299", "O -2.329 0.444 -1.646", "O -0.154 0.685 -3.478", "O -1.713 -1.348 -3.275", "O 2.995 0.009 1.369", "O -1.908 -1.340 1.993", "P -0.582 -0.551 1.877", "O 0.489 -1.385 1.079", "O -0.770 0.793 1.186", "O -0.085 -0.443 3.330", "O 2.087 0.728 3.815", "O -3.571 -1.225 0.106", "O -0.104 -1.392 -1.436", "H 2.547 1.436 0.591", "H 2.616 0.496 3.012", "H -0.249 0.324 -4.371", "H -2.423 -1.010 -3.837", "H 2.301 -0.659 1.195", "H 0.818 0.048 3.536", "H -2.597 -1.275 1.208", "H -2.236 1.266 -1.143", "H -0.345 0.934 0.074", "H 2.546 0.316 4.565", "H 3.838 -0.396 1.112", "H -3.203 -0.603 -0.572", "H -4.411 -0.834 0.395", "H -0.346 -2.288 -1.717", "H 0.311 -1.422 0.073"], "the products' complex": ["O 3.342 0.379 0.638", "Si 2.751 1.036 -0.695", "F 3.672 2.237 -1.217", "F 2.892 -0.056 -1.858", "O 1.242 1.591 -0.632", "Si -1.066 -0.484 -2.520", "O -2.411 -0.404 -1.614", "O -0.368 0.963 -2.788", "O -1.518 -1.136 -3.945", "O -2.680 1.637 -0.002", "O -1.700 -1.106 2.251", "P -0.314 -0.529 1.845", "O 0.416 -1.560 0.909", "O -0.378 0.834 1.221", "O 0.474 -0.556 3.193", "O 2.598 0.997 3.135", "O -3.085 -2.136 0.388", "O -0.025 -1.476 -1.692", "H 3.076 0.658 1.555", "H 3.283 0.795 3.794", "H 0.205 1.318 -2.071", "H -0.858 -1.266 -4.642", "H -1.856 1.459 0.513", "H 1.290 0.033 3.217", "H -2.263 -1.538 1.495", "H -2.559 0.418 -1.050", "H 0.619 1.303 0.115", "H 2.370 1.932 3.273", "H -2.541 2.499 -0.423", "H -2.793 -3.041 0.196", "H -2.859 -1.607 -0.416", "H 0.830 -1.690 -2.099", "H 0.214 -1.503 -0.074"]}, "run_times": ["search by a learned potential (OrbMol-v2) plus a model of solvation (33 atoms): 1,121 s on 32 vCPUs (AMD EPYC).", "convergence of saddles, with the descents to their ends, by B3LYP-D4 in C-PCM water, in PySCF, 4 runs (33 atoms): 1,461 to 2,370 s each on 16 vCPUs (AMD EPYC, Intel Xeon).", "relaxation of the lowest candidates by B3LYP-D4 in C-PCM water, in PySCF, 5 runs (33 atoms): 320 to 1,083 s each on 16 vCPUs (AMD EPYC).", "vibrations by B3LYP-D4 in C-PCM water, in PySCF, 8 runs (33 atoms): 1,294 to 2,027 s each on 32 vCPUs (AMD EPYC).", "def2-TZVPD single points in PySCF, in four functionals in SMD water, and in ωB97M-V also in C-PCM and a vacuum, 10 runs (33 atoms): 1,358 to 1,812 s each on 8 vCPUs (AMD EPYC, Intel Xeon).", "search by a learned potential (OrbMol-v2) plus a model of solvation, 2 runs (13 to 20 atoms): 153 to 636 s each on 16 vCPUs (AMD EPYC, Intel Xeon).", "relaxation of the lowest candidates by B3LYP-D4 in C-PCM water, in PySCF, 4 runs (3 to 13 atoms): 17 to 459 s each on 4 vCPUs (AMD EPYC).", "vibrations by B3LYP-D4 in C-PCM water, in PySCF, 2 runs (13 to 20 atoms): 144 to 343 s each on 16 vCPUs (AMD EPYC).", "relaxation of the lowest candidates by B3LYP-D4 in C-PCM water, in PySCF (20 atoms): 182 s on 8 vCPUs (AMD EPYC).", "search by a learned potential (OrbMol-v2) plus a model of solvation, 3 runs (3 to 9 atoms): 10 to 208 s each on 4 vCPUs (AMD EPYC).", "vibrations by B3LYP-D4 in C-PCM water, in PySCF, 3 runs (3 to 9 atoms): 7 to 62 s each on 4 vCPUs (AMD EPYC).", "def2-TZVPD single points in PySCF, in four functionals in SMD water, and in ωB97M-V also in C-PCM and a vacuum, 5 runs (3 to 20 atoms): 18 to 464 s each on 4 vCPUs (AMD EPYC, Intel Xeon)."]}